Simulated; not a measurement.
{"formula": "ZrNbB3", "space_group": "Cmcm", "property": "plasma frequency and Fermi velocity", "method": {"name": "r²SCAN", "program": "The DFT code and BoltzTraP2 26.3.1", "known_error": "In our tests on 28 metals, its plasma frequencies missed the measured ones by 13% in the median and were mostly too high, most of all in the magnets Fe and FeSn, at 1.7 and 2.6 times the measured."}, "notes": ["BoltzTraP2 interpolated the bands from 872 irreducible k-points. The sums over the Fermi surface are at 300 K, without spin–orbit coupling. The plasma frequency is Drude's, unscreened. All electrons are taken to have one mean free path λ, which isn't calculated. Correlations that make electrons heavier are left out."], "structure": {"cell": {"a": 3.43, "b": 19.72, "c": 3.172}, "sites": [["Zr", "4c", 0, 0.0702, 0.25], ["Nb", "4c", 0, 0.7957, 0.25], ["B", "4c", 0, 0.3829, 0.25], ["B", "4c", 0, 0.4766, 0.25], ["B", "4c", 0, 0.6663, 0.25]], "relaxed_in": "r²SCAN", "starting_structure": "a calculated one, made by putting other elements into a structure from the Materials Project or the Crystallography Open Database and relaxing it with the learned potential PET-OMat"}, "values": {"plasma_frequency_eV": 4.12, "rms_fermi_velocity_1e5_m_per_s": 6.91, "resistivity_times_mean_free_path_1e-16_ohm_m2": 21.2, "lowest_plasma_frequency_eV": 3.8, "highest_plasma_frequency_eV": 4.54, "resistivity_times_mean_free_path_along_best_axis_1e-16_ohm_m2": 17.6, "resistivity_times_mean_free_path_along_worst_axis_1e-16_ohm_m2": 25.4}, "ground_state": {"method": "r²SCAN", "program": "dft", "energy_above_hull_meV_per_atom": 25, "magnetic_order": "none"}, "notes_on_the_results": {"notes": ["The plasma frequency is 4.54 eV along c, 3.99 along a and 3.80 along b, with a root mean square of 4.12. On their own k-mesh, these sums have 0.15 states per eV and atom at the Fermi level.", "The resistivity times λ is 17.6 × 10⁻¹⁶ Ω m² along c, 21.9 along a and 25.4 along b, with a harmonic mean of 21.2."]}, "run_times": {"this_property": ["r²SCAN single point with band energies (10 atoms, 384 k-points, bands at 134 k-points): 18 s on 4 vCPUs (AMD EPYC).", "r²SCAN single point with band energies, 4 runs (10 atoms, 384 k-points): from 8 s (bands at 345 k-points) to 10 s (bands at 872 k-points) on 16 vCPUs (AMD EPYC), summing to 35 s.", "BoltzTraP2, band interpolation and Boltzmann transport, 3 runs (10 atoms, 4 bands): from 7 s (134 irreducible k-points) to 12 s (872 irreducible k-points) on 4 vCPUs (AMD EPYC), summing to 27 s.", "Together these used 12 vCPU-minutes."]}}